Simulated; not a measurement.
{"formula": "TaMo3Se2S6", "space_group": "Pmm2", "property": "optical response and colour of a metal", "method": {"name": "r²SCAN+rVV10", "program": "dft", "known_error": "In our tests on 21 metals, its reflectance near 633 nm missed the measured one by 4 percentage points in the median, but by 19 to 28 in copper, TiN and AuAl₂, and in an earlier test by 38 in VN."}, "notes": ["The spectrum is that of independent particles, without local fields or spin–orbit coupling. The free electrons' damping isn't calculated, but taken as 0.1 eV. The transitions between bands are smeared by 0.1 eV, and their lifetimes, which would smooth peaks and dips, are left out.", "A reflectance is a flat surface's at normal incidence, and the colour is that of its mirror reflection in daylight. They and ε are means over polarisations. The film is free-standing and has that mean ε, and the sunlight is AM1.5G. The sphere is far smaller than the wavelength, and a value for a range is a mean over photon energy.", "Local fields would change ε most for light polarised perpendicular to its layers.", "The lowest plasmon is taken as the first energy at which ε₁ rises through zero with an ε₂ under 2, or under 5 if that zero is sharp. The strongest peak of energy loss can lie far higher. Over 8 eV ε₁ often grazes zero, so the plasmon can be many eV wide, and another zero could have counted. Its energy hasn't been tested against measurement."], "structure": {"cell": {"a": 3.251, "b": 12.457, "c": 5.629}, "sites": [["Ta", "1a", 0, 0, 0], ["Mo", "1b", 0, 0.5, 0.3292], ["Mo", "1c", 0.5, 0, 0.5049], ["Mo", "1d", 0.5, 0.5, 0.8414], ["Se", "2h", 0.5, 0.3664, 0.5026], ["S", "2g", 0, 0.1231, 0.3398], ["S", "2g", 0, 0.3767, 0.0016], ["S", "2h", 0.5, 0.1253, 0.8336]], "relaxed_in": "r²SCAN+rVV10", "starting_structure": "a calculated one, made by putting other elements into a structure from the Materials Project or the Crystallography Open Database and relaxing it with the learned potential PET-OMat"}, "values": {"unscreened_plasma_energy_of_free_electrons_eV": 1.66, "least_unscreened_plasma_energy_over_polarisations_eV": 1.04, "polarisation_of_plasmon_and_onset": "along c", "lowest_plasmon_eV": 22.05, "interband_onset_eV": 0.44, "reflectance_percent": {"450 nm": 45, "550 nm": 38, "633 nm": 35, "650 nm": 35}, "permittivity_at_633_nm": {"ε1": 15, "ε2": 3.7}, "interband_ε2": {"0.5 eV": 12, "0.75 eV": 5.0, "1 eV": 1.5, "1.25 eV": 0.73, "1.5 eV": 0.66, "2 eV": 3.8, "3 eV": 14, "5 eV": 12}, "colour_CIELAB": {"L*": 68, "a*": -1, "b*": -7, "C*": 7}, "sunlight_absorbed_by_an_opaque_piece_percent": 66, "daylight_through_a_10_nm_film_percent": 40, "width_of_hyperbolic_range_eV": 0.11, "absorption_of_a_small_sphere_in_water_um2_per_um3": {"400 to 700 nm": 4.9, "700 to 1350 nm": 1.0}, "mean_interband_ε2_from_800_to_2500_nm": 3.5}, "ground_state": {"method": "r²SCAN+rVV10", "program": "dft", "energy_above_hull_meV_per_atom": 3, "magnetic_order": "none"}, "notes_on_the_results": {"notes": ["The free electrons' plasma energy is 1.66 eV (1.6 along a, 1.0 along b and 2.2 along c). The plasmon is given for light polarised along c, where the crystal conducts best. That polarisation's ε₁ first rises through zero at 0.51 eV, but with an ε₂ of 6.0 that is too damped to count as a plasmon. The lowest zero that is sharp, or has little loss, is the plasmon at 22.05 eV.", "Up to 8 eV, the mean ε₂ of the transitions between bands has local peaks of 13 at 0.6 eV, 17 at 2.8 eV and 12 at 5.0 eV. For light polarised along c, the ε₂ of the transitions between bands first reaches 1 at 0.44 eV. A clear window, in which it stays under 1 just above the plasmon, is looked for only where the plasmon lies under 5 eV.", "At 633 nm, by axis, ε is 19 + 4.9i along a, 9.7 + 0.41i along b and 17 + 5.8i along c. Depending on the polarisation, it reflects 40% along a, 26% along b and 39% along c, a contrast of 14 points.", "Between 0.5 and 5 eV, a small sphere of it in water absorbs with its most prominent peak at 0.75 eV, where its cross-section for each volume is 6.3 μm² per μm³ and ε is −0.88 + 6.5i for the polarisation that absorbs most. By 5 eV that cross-section has risen further, to 34. The sphere's plasmon needs ε₁ near −3.5 and a small ε₂.", "From 0.32 eV to 0.43 eV the crystal is hyperbolic: ε₁ is negative for one polarisation and positive for another, and in both larger in size than ε₂. The loss matters least at 0.36 eV, where ε is 19 + 11i along a, 6.4 + 3.5i along b and −18 + 9.7i along c. Its lower end is set by the positive ε₁, and just beyond it ε is 8.8 + 9.5i along a. Its upper end is set by the negative ε₁, and just beyond it ε is −6.3 + 6.3i along c.", "The remaining notes are on the crystal's structure and ground state.", "The ground state's Fermi level lies about 0.9 eV below a gap of about 0.4 eV, with 1 hole between them for every 12 atoms."]}, "run_times": {"this_property": ["r²SCAN+rVV10 single point with independent-particle optics (12 atoms, 264 k-points, 132-point k-mesh for the optics, 149 bands, k·p interpolation between the k-points): 39 s on 16 vCPUs (AMD EPYC)."]}}